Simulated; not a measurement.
{"formula": "Pt2GeSi2", "space_group": "P2_1/m", "property": "relaxed structure and formation energy", "method": {"name": "r²SCAN", "program": "our DFT code", "known_error": "On alloys and other crystals with few anions or none in our tests, it missed measured formation enthalpies by 0.05 eV per atom and volumes by 1.5% on average. Its competing phases and elements may have used any of our builds. Put on one zero, their energies agreed within 0.13 meV per atom in nine of ten, but about one magnetic run in fifty ended in another state."}, "notes": ["A learned potential took the relaxation's first steps, and DFT finished it. No distortion of lower symmetry was looked for, except any that an order of spins or orbitals brings, so the crystal may be unstable against one.", "The values with spin–orbit coupling rest on a further run, with no atom moved. All the others leave it out. In our tests on six compounds, our DFT code and VASP differed by 0.01 eV per atom on average in the coupling's effect on the formation energy.", "The hull is built from a list of measured and predicted phases of these elements, in the same method. Most of those were relaxed by a learned potential and then loosely by DFT, which in a few left the potential's cell as it was.", "In our tests the cohesive energies of 22 transition metals missed by 0.4 eV per atom on average, and a compound carries its elements' errors in proportion.", "The states at the Fermi level are averaged over about 0.1 eV.", "A label such as Pt1 counts that element's sites, in the structure's order.", "The formation energy is relative to fcc Pt, diamond Ge and diamond Si.", "Our list of phases has no other structure of this formula, so none was compared."], "values": {"formation_energy_eV_per_atom": -0.445, "energy_above_hull_meV_per_atom": 107, "cohesive_energy_eV_per_atom": 5.36, "band_gap_eV": 0.0, "states_at_fermi_level_per_eV_per_atom": 0.31, "unenhanced_sommerfeld_coefficient_mJ_per_K2_per_mol_of_atoms": 0.73, "density_g_per_cm3": 10.08, "volume_Å3_per_atom": 17.09, "magnetic_order": "none", "formation_energy_with_spin_orbit_eV_per_atom": -0.429, "band_gap_with_spin_orbit_eV": 0.0, "states_at_fermi_level_with_spin_orbit_per_eV_per_atom": 0.32, "dimensions_of_bonding": 3, "is_polar": false, "nearest_neighbours_Å": {"Pt–Si": 2.38, "Si–Si": 2.39, "Pt–Ge": 2.49}, "neighbours": {"Pt1": "3 Si (2 at 2.44 and 1 at 2.57 Å), 3 Ge (1 at 2.49 and 2 at 2.64 Å) and 3 Pt (2 at 2.91 and 1 at 2.93 Å)", "Pt2": "4 Si (2 at 2.38, 1 at 2.46 and 1 at 2.48 Å), 2 Ge at 2.57 Å and 1 Pt at 2.93 Å", "Ge": "5 Pt (1 at 2.49, 2 at 2.57 and 2 at 2.64 Å) and 2 Ge at 2.94 Å", "Si1": "3 Pt (2 at 2.38 and 1 at 2.48 Å) and 1 Si at 2.39 Å", "Si2": "1 Si at 2.39 Å and 4 Pt (2 at 2.44, 1 at 2.46 and 1 at 2.57 Å)"}, "shortest_distances_of_other_pairs_Å": {"Ge–Si": 3.26}, "lowest_mixture_of_other_formulas": [{"formula": "PtSi", "space_group": "Pnma", "share_of_atoms": 0.8, "formation_energy_eV_per_atom": -0.69, "structure_is_from": "the Materials Project"}, {"formula": "Ge", "share_of_atoms": 0.2}], "energy_above_that_mixture_meV_per_atom": 107}, "structure": {"cell": {"a": 6.02, "b": 3.613, "c": 7.864, "beta": 92.35}, "sites": [["Pt", "2e", 0.1851, 0.25, 0.4753], ["Pt", "2e", 0.3006, 0.25, 0.8406], ["Ge", "2e", 0.566, 0.25, 0.3635], ["Si", "2e", 0.6876, 0.25, 0.9629], ["Si", "2e", 0.9166, 0.25, 0.7216]], "relaxed_in": "r²SCAN", "before_relaxation": {"source": "a calculated one from the Alexandria database", "space_group": "P2_1/m", "cell": {"a": 6.147, "b": 3.549, "c": 7.975, "beta": 92.81}, "sites": [["Pt", "2e", 0.1838, 0.25, 0.4745], ["Pt", "2e", 0.2996, 0.25, 0.8421], ["Ge", "2e", 0.5584, 0.25, 0.3608], ["Si", "2e", 0.686, 0.25, 0.9553], ["Si", "2e", 0.9211, 0.25, 0.725]]}}, "notes_on_the_results": {"notes": ["No lower state came from starting with parallel spins."]}, "run_times": {"relaxation_and_ground_state": ["The learned potential PET-MAD, first guess at the structure, which DFT may not use (10 atoms): 11 s on 4 vCPUs (AMD EPYC).", "Our DFT code, r²SCAN single point, 2 runs (10 atoms): 14 s (192 k-points, light settings) and 16 s (60 k-points, spin-polarised) on 4 vCPUs (Intel Xeon).", "Our DFT code, r²SCAN single point, 3 runs (10 atoms): from 6 s (490 k-points) to 7 s (192 k-points, spin-polarised, light settings) on 16 vCPUs (AMD EPYC), summing to 19 s.", "Our DFT code, r²SCAN relaxation, 2 runs (10 atoms, 7 steps): 12 s (216 k-points) and 20 s (490 k-points) on 16 vCPUs (AMD EPYC).", "Our DFT code, r²SCAN single point with band energies (10 atoms, 280 k-points, bands at 326 k-points): 13 s on 16 vCPUs (AMD EPYC).", "Our DFT code, r²SCAN single point with density of states (10 atoms, 96 k-points, 768-point k-mesh for the density of states): 26 s on 16 vCPUs (Intel Xeon).", "Our DFT code, r²SCAN+SOC single point with density of states (10 atoms, 96 k-points, 768-point k-mesh for the density of states): 31 s on 16 vCPUs (AMD EPYC).", "Together these used 35 vCPU-minutes."]}}